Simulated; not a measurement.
{"series": "A molecule breaks one of a surface atom's bonds (the proton's relay: none; the surface: β-Si₃N₄(0001) with 6.0 NH₂ and 6.0 NH per nm²; the site: 1; the bond: to *N (a back bond); the atom's end groups: (NH₂); the atom's bonds to the solid: 3)", "what_changes": "the etchant", "about": "These values are gathered from the members' own records, and the series may have further members that aren't given here. A pair of members is compared in the methods that have both. The methods disagree on it if two put it in opposite orders, each by more than any stated margin, and it's otherwise too close to tell if one is within that margin. Signs are counted likewise. A percentage is null where the mean size is within the margin. Agreement between methods doesn't show that they're right.", "quantities": [{"quantity": "the barrier from the lowest earlier minimum on the surface to the saddle, in eV", "methods_and_checks": [{"for": ["HCl"], "about": "Plane-wave PAW DFT on slabs in the DFT code, with no zero-point terms. A learned potential proposed the structures, r²SCAN+rVV10 converged them, and any other method is a single point on those. Where 17 saddles from the same search were set against experiments, mostly for small molecules on silicon and metals, r²SCAN+rVV10's energy from the gas was off by 0.38 eV on average (70% of their mean size), and too low in 16. Against seven measured activation energies of eliminations from silanes, halodisilanes and germanes in the gas, r²SCAN+rVV10 with zero-point terms was off by 0.18 eV on average (8%), and missed our mark on the changes between like reactions (0.28 eV off, or about 100% of their mean size). On those molecules ωB97M-V (7%) and CCSD(T) (5%) met our marks. The highest step of one atom's removal didn't predict the measured activation energies of eight whole etches of Si and SiO₂, and missed our mark. Three of those, all by halogens or their atoms, had a stage for which no path to a stable product was found, and the other five were off by 0.8 eV on average (about 80%). RPBE has no dispersion term, so can put a state that dispersion binds, as it does a large adsorbed molecule, far too high. The methods' agreement is therefore also counted without it."}, {"for": ["HF", "H₂O"], "about": "Plane-wave PAW DFT on slabs in the DFT code, with no zero-point terms. A learned potential proposed the structures, r²SCAN+rVV10 converged them, and any other method is a single point on those. Where 17 saddles from the same search were set against experiments, mostly for small molecules on silicon and metals, r²SCAN+rVV10's energy from the gas was off by 0.38 eV on average (70% of their mean size), and too low in 16. Against seven measured activation energies of eliminations from silanes, halodisilanes and germanes in the gas, r²SCAN+rVV10 with zero-point terms was off by 0.18 eV on average (8%), and missed our mark on the changes between like reactions (0.28 eV off, or about 100% of their mean size). On those molecules ωB97M-V (7%) and CCSD(T) (5%) met our marks. The highest step of one atom's removal didn't predict the measured activation energies of eight whole etches of Si and SiO₂, and missed our mark. Three of those, all by halogens or their atoms, had a stage for which no path to a stable product was found, and the other five were off by 0.8 eV on average (about 80%). RPBE has no dispersion term, so can put a state that dispersion binds, as it does a large adsorbed molecule, far too high. The methods' agreement is therefore also counted without it. A value “on a cluster” is a hybrid's on the slab, corrected to the named method on a cluster that is cut from it, and so isn't independent of that hybrid's."}], "members": [{"member": "HCl", "note": "No path was found."}, {"member": "HF", "note": "Its own record lists a doubt.", "r²SCAN+rVV10": 1.88, "CCSD(T) on a cluster": 1.93, "HSE06-D3(BJ)": 2.03, "rev-vdW-DF2": 1.86, "RPBE": 2.31, "ωB97M-V": 1.84}, {"member": "H₂O", "note": "Its own record lists a doubt. Its saddle is very loose, or another motion's.", "r²SCAN+rVV10": 2.29, "CCSD(T) on a cluster": 2.46, "HSE06-D3(BJ)": 2.35, "rev-vdW-DF2": 2.16, "RPBE": 2.34, "ωB97M-V": 2.41}], "agreement": {"margin": 0.03, "all methods but CCSD(T) on a cluster and RPBE": {"on_each_member's_sign": {"agree": 2, "disagree": 0}, "on_each_pair's_order": {"agree": 1, "disagree": 0}}, "all methods": {"on_each_member's_sign": {"agree": 2, "disagree": 0}, "on_each_pair's_order": {"agree": 0, "disagree": 0, "too_close_to_tell": 1}}, "HSE06-D3(BJ) against r²SCAN+rVV10": {"on_each_member's_sign": {"agree": 2, "disagree": 0}, "on_each_pair's_order": {"agree": 1, "disagree": 0}, "mean_difference": 0.105, "mean_absolute_difference_as_percent_of_the_mean_size": 5.0, "mean_absolute_difference_in_changes_between_members_as_percent_of_their_mean_size": 22.0}, "rev-vdW-DF2 against r²SCAN+rVV10": {"on_each_member's_sign": {"agree": 2, "disagree": 0}, "on_each_pair's_order": {"agree": 1, "disagree": 0}, "mean_difference": -0.075, "mean_absolute_difference_as_percent_of_the_mean_size": 3.6, "mean_absolute_difference_in_changes_between_members_as_percent_of_their_mean_size": 26.8}, "ωB97M-V against r²SCAN+rVV10": {"on_each_member's_sign": {"agree": 2, "disagree": 0}, "on_each_pair's_order": {"agree": 1, "disagree": 0}, "mean_difference": 0.04, "mean_absolute_difference_as_percent_of_the_mean_size": 3.8, "mean_absolute_difference_in_changes_between_members_as_percent_of_their_mean_size": 39.0}, "CCSD(T) on a cluster against r²SCAN+rVV10": {"on_each_member's_sign": {"agree": 2, "disagree": 0}, "on_each_pair's_order": {"agree": 1, "disagree": 0}, "mean_difference": 0.11, "mean_absolute_difference_as_percent_of_the_mean_size": 5.3, "mean_absolute_difference_in_changes_between_members_as_percent_of_their_mean_size": 29.3}, "RPBE against r²SCAN+rVV10": {"on_each_member's_sign": {"agree": 2, "disagree": 0}, "on_each_pair's_order": {"agree": 0, "disagree": 0, "too_close_to_tell": 1}, "mean_difference": 0.24, "mean_absolute_difference_as_percent_of_the_mean_size": 11.5, "mean_absolute_difference_in_changes_between_members_as_percent_of_their_mean_size": 92.7}}}, {"quantity": "the largest rise on the whole way from the reactants to the products, any desorption included, in eV", "methods_and_checks": [{"for": ["HCl"], "about": "Plane-wave PAW DFT on slabs in the DFT code, with no zero-point terms. A learned potential proposed the structures, r²SCAN+rVV10 converged them, and any other method is a single point on those. Where 17 saddles from the same search were set against experiments, mostly for small molecules on silicon and metals, r²SCAN+rVV10's energy from the gas was off by 0.38 eV on average (70% of their mean size), and too low in 16. Against seven measured activation energies of eliminations from silanes, halodisilanes and germanes in the gas, r²SCAN+rVV10 with zero-point terms was off by 0.18 eV on average (8%), and missed our mark on the changes between like reactions (0.28 eV off, or about 100% of their mean size). On those molecules ωB97M-V (7%) and CCSD(T) (5%) met our marks. The highest step of one atom's removal didn't predict the measured activation energies of eight whole etches of Si and SiO₂, and missed our mark. Three of those, all by halogens or their atoms, had a stage for which no path to a stable product was found, and the other five were off by 0.8 eV on average (about 80%). RPBE has no dispersion term, so can put a state that dispersion binds, as it does a large adsorbed molecule, far too high. The methods' agreement is therefore also counted without it."}, {"for": ["HF", "H₂O"], "about": "Plane-wave PAW DFT on slabs in the DFT code, with no zero-point terms. A learned potential proposed the structures, r²SCAN+rVV10 converged them, and any other method is a single point on those. Where 17 saddles from the same search were set against experiments, mostly for small molecules on silicon and metals, r²SCAN+rVV10's energy from the gas was off by 0.38 eV on average (70% of their mean size), and too low in 16. Against seven measured activation energies of eliminations from silanes, halodisilanes and germanes in the gas, r²SCAN+rVV10 with zero-point terms was off by 0.18 eV on average (8%), and missed our mark on the changes between like reactions (0.28 eV off, or about 100% of their mean size). On those molecules ωB97M-V (7%) and CCSD(T) (5%) met our marks. The highest step of one atom's removal didn't predict the measured activation energies of eight whole etches of Si and SiO₂, and missed our mark. Three of those, all by halogens or their atoms, had a stage for which no path to a stable product was found, and the other five were off by 0.8 eV on average (about 80%). RPBE has no dispersion term, so can put a state that dispersion binds, as it does a large adsorbed molecule, far too high. The methods' agreement is therefore also counted without it. A value “on a cluster” is a hybrid's on the slab, corrected to the named method on a cluster that is cut from it, and so isn't independent of that hybrid's."}], "members": [{"member": "HCl", "note": "No path was found."}, {"member": "HF", "note": "Its own record lists a doubt.", "r²SCAN+rVV10": 1.88, "CCSD(T) on a cluster": 1.93, "HSE06-D3(BJ)": 2.03, "rev-vdW-DF2": 1.86, "RPBE": 2.31, "ωB97M-V": 1.84}, {"member": "H₂O", "note": "Its own record lists a doubt. Its saddle is very loose, or another motion's.", "r²SCAN+rVV10": 2.29, "CCSD(T) on a cluster": 2.46, "HSE06-D3(BJ)": 2.35, "rev-vdW-DF2": 2.16, "RPBE": 2.34, "ωB97M-V": 2.41}], "agreement": {"margin": 0.03, "all methods but CCSD(T) on a cluster and RPBE": {"on_each_member's_sign": {"agree": 2, "disagree": 0}, "on_each_pair's_order": {"agree": 1, "disagree": 0}}, "all methods": {"on_each_member's_sign": {"agree": 2, "disagree": 0}, "on_each_pair's_order": {"agree": 0, "disagree": 0, "too_close_to_tell": 1}}, "HSE06-D3(BJ) against r²SCAN+rVV10": {"on_each_member's_sign": {"agree": 2, "disagree": 0}, "on_each_pair's_order": {"agree": 1, "disagree": 0}, "mean_difference": 0.105, "mean_absolute_difference_as_percent_of_the_mean_size": 5.0, "mean_absolute_difference_in_changes_between_members_as_percent_of_their_mean_size": 22.0}, "rev-vdW-DF2 against r²SCAN+rVV10": {"on_each_member's_sign": {"agree": 2, "disagree": 0}, "on_each_pair's_order": {"agree": 1, "disagree": 0}, "mean_difference": -0.075, "mean_absolute_difference_as_percent_of_the_mean_size": 3.6, "mean_absolute_difference_in_changes_between_members_as_percent_of_their_mean_size": 26.8}, "ωB97M-V against r²SCAN+rVV10": {"on_each_member's_sign": {"agree": 2, "disagree": 0}, "on_each_pair's_order": {"agree": 1, "disagree": 0}, "mean_difference": 0.04, "mean_absolute_difference_as_percent_of_the_mean_size": 3.8, "mean_absolute_difference_in_changes_between_members_as_percent_of_their_mean_size": 39.0}, "CCSD(T) on a cluster against r²SCAN+rVV10": {"on_each_member's_sign": {"agree": 2, "disagree": 0}, "on_each_pair's_order": {"agree": 1, "disagree": 0}, "mean_difference": 0.11, "mean_absolute_difference_as_percent_of_the_mean_size": 5.3, "mean_absolute_difference_in_changes_between_members_as_percent_of_their_mean_size": 29.3}, "RPBE against r²SCAN+rVV10": {"on_each_member's_sign": {"agree": 2, "disagree": 0}, "on_each_pair's_order": {"agree": 0, "disagree": 0, "too_close_to_tell": 1}, "mean_difference": 0.24, "mean_absolute_difference_as_percent_of_the_mean_size": 11.5, "mean_absolute_difference_in_changes_between_members_as_percent_of_their_mean_size": 92.7}}}, {"quantity": "the saddle's energy from the gas, in eV", "methods_and_checks": [{"for": ["HCl"], "about": "Plane-wave PAW DFT on slabs in the DFT code, with no zero-point terms. A learned potential proposed the structures, r²SCAN+rVV10 converged them, and any other method is a single point on those. Where 17 saddles from the same search were set against experiments, mostly for small molecules on silicon and metals, r²SCAN+rVV10's energy from the gas was off by 0.38 eV on average (70% of their mean size), and too low in 16. Against seven measured activation energies of eliminations from silanes, halodisilanes and germanes in the gas, r²SCAN+rVV10 with zero-point terms was off by 0.18 eV on average (8%), and missed our mark on the changes between like reactions (0.28 eV off, or about 100% of their mean size). On those molecules ωB97M-V (7%) and CCSD(T) (5%) met our marks. The highest step of one atom's removal didn't predict the measured activation energies of eight whole etches of Si and SiO₂, and missed our mark. Three of those, all by halogens or their atoms, had a stage for which no path to a stable product was found, and the other five were off by 0.8 eV on average (about 80%). RPBE has no dispersion term, so can put a state that dispersion binds, as it does a large adsorbed molecule, far too high. The methods' agreement is therefore also counted without it."}, {"for": ["HF", "H₂O"], "about": "Plane-wave PAW DFT on slabs in the DFT code, with no zero-point terms. A learned potential proposed the structures, r²SCAN+rVV10 converged them, and any other method is a single point on those. Where 17 saddles from the same search were set against experiments, mostly for small molecules on silicon and metals, r²SCAN+rVV10's energy from the gas was off by 0.38 eV on average (70% of their mean size), and too low in 16. Against seven measured activation energies of eliminations from silanes, halodisilanes and germanes in the gas, r²SCAN+rVV10 with zero-point terms was off by 0.18 eV on average (8%), and missed our mark on the changes between like reactions (0.28 eV off, or about 100% of their mean size). On those molecules ωB97M-V (7%) and CCSD(T) (5%) met our marks. The highest step of one atom's removal didn't predict the measured activation energies of eight whole etches of Si and SiO₂, and missed our mark. Three of those, all by halogens or their atoms, had a stage for which no path to a stable product was found, and the other five were off by 0.8 eV on average (about 80%). RPBE has no dispersion term, so can put a state that dispersion binds, as it does a large adsorbed molecule, far too high. The methods' agreement is therefore also counted without it. A value “on a cluster” is a hybrid's on the slab, corrected to the named method on a cluster that is cut from it, and so isn't independent of that hybrid's."}], "members": [{"member": "HCl", "note": "No path was found."}, {"member": "HF", "note": "Its own record lists a doubt.", "r²SCAN+rVV10": 1.09, "CCSD(T) on a cluster": 1.3, "HSE06-D3(BJ)": 1.31, "rev-vdW-DF2": 1.12, "RPBE": 1.81, "ωB97M-V": 1.16}, {"member": "H₂O", "note": "Its own record lists a doubt. Its saddle is very loose, or another motion's.", "r²SCAN+rVV10": 1.72, "CCSD(T) on a cluster": 1.96, "HSE06-D3(BJ)": 1.85, "rev-vdW-DF2": 1.69, "RPBE": 2.25, "ωB97M-V": 1.91}], "agreement": {"margin": 0.03, "all methods but CCSD(T) on a cluster and RPBE": {"on_each_member's_sign": {"agree": 2, "disagree": 0}, "on_each_pair's_order": {"agree": 1, "disagree": 0}}, "all methods": {"on_each_member's_sign": {"agree": 2, "disagree": 0}, "on_each_pair's_order": {"agree": 1, "disagree": 0}}, "HSE06-D3(BJ) against r²SCAN+rVV10": {"on_each_member's_sign": {"agree": 2, "disagree": 0}, "on_each_pair's_order": {"agree": 1, "disagree": 0}, "mean_difference": 0.175, "mean_absolute_difference_as_percent_of_the_mean_size": 12.5, "mean_absolute_difference_in_changes_between_members_as_percent_of_their_mean_size": 14.3}, "rev-vdW-DF2 against r²SCAN+rVV10": {"on_each_member's_sign": {"agree": 2, "disagree": 0}, "on_each_pair's_order": {"agree": 1, "disagree": 0}, "mean_difference": 0.0, "mean_absolute_difference_as_percent_of_the_mean_size": 2.1, "mean_absolute_difference_in_changes_between_members_as_percent_of_their_mean_size": 9.5}, "ωB97M-V against r²SCAN+rVV10": {"on_each_member's_sign": {"agree": 2, "disagree": 0}, "on_each_pair's_order": {"agree": 1, "disagree": 0}, "mean_difference": 0.13, "mean_absolute_difference_as_percent_of_the_mean_size": 9.3, "mean_absolute_difference_in_changes_between_members_as_percent_of_their_mean_size": 19.0}, "CCSD(T) on a cluster against r²SCAN+rVV10": {"on_each_member's_sign": {"agree": 2, "disagree": 0}, "on_each_pair's_order": {"agree": 1, "disagree": 0}, "mean_difference": 0.225, "mean_absolute_difference_as_percent_of_the_mean_size": 16.0, "mean_absolute_difference_in_changes_between_members_as_percent_of_their_mean_size": 4.8}, "RPBE against r²SCAN+rVV10": {"on_each_member's_sign": {"agree": 2, "disagree": 0}, "on_each_pair's_order": {"agree": 1, "disagree": 0}, "mean_difference": 0.625, "mean_absolute_difference_as_percent_of_the_mean_size": 44.5, "mean_absolute_difference_in_changes_between_members_as_percent_of_their_mean_size": 30.2}}}, {"quantity": "the reaction energy, in eV", "methods_and_checks": [{"for": ["HCl"], "about": "Plane-wave PAW DFT on slabs in the DFT code, with no zero-point terms. A learned potential proposed the structures, r²SCAN+rVV10 converged them, and any other method is a single point on those. Where 17 saddles from the same search were set against experiments, mostly for small molecules on silicon and metals, r²SCAN+rVV10's energy from the gas was off by 0.38 eV on average (70% of their mean size), and too low in 16. Against seven measured activation energies of eliminations from silanes, halodisilanes and germanes in the gas, r²SCAN+rVV10 with zero-point terms was off by 0.18 eV on average (8%), and missed our mark on the changes between like reactions (0.28 eV off, or about 100% of their mean size). On those molecules ωB97M-V (7%) and CCSD(T) (5%) met our marks. The highest step of one atom's removal didn't predict the measured activation energies of eight whole etches of Si and SiO₂, and missed our mark. Three of those, all by halogens or their atoms, had a stage for which no path to a stable product was found, and the other five were off by 0.8 eV on average (about 80%). RPBE has no dispersion term, so can put a state that dispersion binds, as it does a large adsorbed molecule, far too high. The methods' agreement is therefore also counted without it."}, {"for": ["HF", "H₂O"], "about": "Plane-wave PAW DFT on slabs in the DFT code, with no zero-point terms. A learned potential proposed the structures, r²SCAN+rVV10 converged them, and any other method is a single point on those. Where 17 saddles from the same search were set against experiments, mostly for small molecules on silicon and metals, r²SCAN+rVV10's energy from the gas was off by 0.38 eV on average (70% of their mean size), and too low in 16. Against seven measured activation energies of eliminations from silanes, halodisilanes and germanes in the gas, r²SCAN+rVV10 with zero-point terms was off by 0.18 eV on average (8%), and missed our mark on the changes between like reactions (0.28 eV off, or about 100% of their mean size). On those molecules ωB97M-V (7%) and CCSD(T) (5%) met our marks. The highest step of one atom's removal didn't predict the measured activation energies of eight whole etches of Si and SiO₂, and missed our mark. Three of those, all by halogens or their atoms, had a stage for which no path to a stable product was found, and the other five were off by 0.8 eV on average (about 80%). RPBE has no dispersion term, so can put a state that dispersion binds, as it does a large adsorbed molecule, far too high. The methods' agreement is therefore also counted without it. A value “on a cluster” is a hybrid's on the slab, corrected to the named method on a cluster that is cut from it, and so isn't independent of that hybrid's."}], "members": [{"member": "HCl", "note": "Its own record lists a doubt. It's to the lowest product found. The first search's product gives +0.51 eV in r²SCAN+rVV10. ", "r²SCAN+rVV10": 0.21, "HSE06-D3(BJ)": 0.25, "rev-vdW-DF2": 0.28, "RPBE": 0.66, "ωB97M-V": 0.31}, {"member": "HF", "note": "Its own record lists a doubt. It's to the lowest product found. The path's own is -0.11 eV in r²SCAN+rVV10.", "r²SCAN+rVV10": -0.41, "CCSD(T) on a cluster": -0.22, "HSE06-D3(BJ)": -0.21, "rev-vdW-DF2": -0.27, "RPBE": 0.04, "ωB97M-V": -0.28}, {"member": "H₂O", "note": "Its own record lists a doubt. It's to the lowest product found, which is at another bond or site than the path. The path's own is +0.90 eV in r²SCAN+rVV10.", "r²SCAN+rVV10": -0.06, "CCSD(T) on a cluster": 0.09, "HSE06-D3(BJ)": 0.12, "rev-vdW-DF2": 0.04, "RPBE": 0.41, "ωB97M-V": 0.05}], "agreement": {"margin": 0.03, "all methods but RPBE and CCSD(T) on a cluster": {"on_each_member's_sign": {"agree": 2, "disagree": 1}, "on_each_pair's_order": {"agree": 3, "disagree": 0}}, "all methods": {"on_each_member's_sign": {"agree": 1, "disagree": 2}, "on_each_pair's_order": {"agree": 3, "disagree": 0}}, "HSE06-D3(BJ) against r²SCAN+rVV10": {"on_each_member's_sign": {"agree": 2, "disagree": 1}, "on_each_pair's_order": {"agree": 3, "disagree": 0}, "mean_difference": 0.14, "mean_absolute_difference_as_percent_of_the_mean_size": 61.8, "mean_absolute_difference_in_changes_between_members_as_percent_of_their_mean_size": 25.8}, "rev-vdW-DF2 against r²SCAN+rVV10": {"on_each_member's_sign": {"agree": 2, "disagree": 1}, "on_each_pair's_order": {"agree": 3, "disagree": 0}, "mean_difference": 0.103, "mean_absolute_difference_as_percent_of_the_mean_size": 45.6, "mean_absolute_difference_in_changes_between_members_as_percent_of_their_mean_size": 11.3}, "ωB97M-V against r²SCAN+rVV10": {"on_each_member's_sign": {"agree": 2, "disagree": 1}, "on_each_pair's_order": {"agree": 3, "disagree": 0}, "mean_difference": 0.113, "mean_absolute_difference_as_percent_of_the_mean_size": 50.0, "mean_absolute_difference_in_changes_between_members_as_percent_of_their_mean_size": 4.8}, "RPBE against r²SCAN+rVV10": {"on_each_member's_sign": {"agree": 1, "disagree": 2}, "on_each_pair's_order": {"agree": 3, "disagree": 0}, "mean_difference": 0.457, "mean_absolute_difference_as_percent_of_the_mean_size": 201.5, "mean_absolute_difference_in_changes_between_members_as_percent_of_their_mean_size": 3.2}, "CCSD(T) on a cluster against r²SCAN+rVV10": {"on_each_member's_sign": {"agree": 1, "disagree": 1}, "on_each_pair's_order": {"agree": 1, "disagree": 0}, "mean_difference": 0.17, "mean_absolute_difference_as_percent_of_the_mean_size": 72.3, "mean_absolute_difference_in_changes_between_members_as_percent_of_their_mean_size": 11.4}}}, {"quantity": "the adsorption energy, in eV", "methods_and_checks": ["Plane-wave PAW DFT on slabs in the DFT code, with no zero-point terms. A learned potential proposed the structures, r²SCAN+rVV10 converged them, and any other method is a single point on those. Where 17 saddles from the same search were set against experiments, mostly for small molecules on silicon and metals, r²SCAN+rVV10's energy from the gas was off by 0.38 eV on average (70% of their mean size), and too low in 16. Against seven measured activation energies of eliminations from silanes, halodisilanes and germanes in the gas, r²SCAN+rVV10 with zero-point terms was off by 0.18 eV on average (8%), and missed our mark on the changes between like reactions (0.28 eV off, or about 100% of their mean size). On those molecules ωB97M-V (7%) and CCSD(T) (5%) met our marks. The highest step of one atom's removal didn't predict the measured activation energies of eight whole etches of Si and SiO₂, and missed our mark. Three of those, all by halogens or their atoms, had a stage for which no path to a stable product was found, and the other five were off by 0.8 eV on average (about 80%). RPBE has no dispersion term, so can put a state that dispersion binds, as it does a large adsorbed molecule, far too high. The methods' agreement is therefore also counted without it. A value “on a cluster” is a hybrid's on the slab, corrected to the named method on a cluster that is cut from it, and so isn't independent of that hybrid's."], "members": [{"member": "HF", "note": "Its own record lists a doubt.", "r²SCAN+rVV10": -0.8, "CCSD(T) on a cluster": -0.64, "HSE06-D3(BJ)": -0.72, "rev-vdW-DF2": -0.73, "RPBE": -0.5, "ωB97M-V": -0.68}, {"member": "H₂O", "note": "Its own record lists a doubt.", "r²SCAN+rVV10": -0.57, "CCSD(T) on a cluster": -0.5, "HSE06-D3(BJ)": -0.5, "rev-vdW-DF2": -0.47, "RPBE": -0.08, "ωB97M-V": -0.5}], "agreement": {"margin": 0.03, "all methods but CCSD(T) on a cluster and RPBE": {"on_each_member's_sign": {"agree": 2, "disagree": 0}, "on_each_pair's_order": {"agree": 1, "disagree": 0}}, "all methods": {"on_each_member's_sign": {"agree": 2, "disagree": 0}, "on_each_pair's_order": {"agree": 1, "disagree": 0}}, "HSE06-D3(BJ) against r²SCAN+rVV10": {"on_each_member's_sign": {"agree": 2, "disagree": 0}, "on_each_pair's_order": {"agree": 1, "disagree": 0}, "mean_difference": 0.075, "mean_absolute_difference_as_percent_of_the_mean_size": 10.9, "mean_absolute_difference_in_changes_between_members_as_percent_of_their_mean_size": 4.3}, "rev-vdW-DF2 against r²SCAN+rVV10": {"on_each_member's_sign": {"agree": 2, "disagree": 0}, "on_each_pair's_order": {"agree": 1, "disagree": 0}, "mean_difference": 0.085, "mean_absolute_difference_as_percent_of_the_mean_size": 12.4, "mean_absolute_difference_in_changes_between_members_as_percent_of_their_mean_size": 13.0}, "ωB97M-V against r²SCAN+rVV10": {"on_each_member's_sign": {"agree": 2, "disagree": 0}, "on_each_pair's_order": {"agree": 1, "disagree": 0}, "mean_difference": 0.095, "mean_absolute_difference_as_percent_of_the_mean_size": 13.9, "mean_absolute_difference_in_changes_between_members_as_percent_of_their_mean_size": 21.7}, "CCSD(T) on a cluster against r²SCAN+rVV10": {"on_each_member's_sign": {"agree": 2, "disagree": 0}, "on_each_pair's_order": {"agree": 1, "disagree": 0}, "mean_difference": 0.115, "mean_absolute_difference_as_percent_of_the_mean_size": 16.8, "mean_absolute_difference_in_changes_between_members_as_percent_of_their_mean_size": 39.1}, "RPBE against r²SCAN+rVV10": {"on_each_member's_sign": {"agree": 2, "disagree": 0}, "on_each_pair's_order": {"agree": 1, "disagree": 0}, "mean_difference": 0.395, "mean_absolute_difference_as_percent_of_the_mean_size": 57.7, "mean_absolute_difference_in_changes_between_members_as_percent_of_their_mean_size": 82.6}}}]}